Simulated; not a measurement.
{"material": "amorphous Fe₅₇P₂₀W₁₃Co₁₀", "nominal_atomic_percent": {"Co": 10.0, "Fe": 57.0, "P": 20.0, "W": 13.0}, "how_its_cells_were_made": "The learned potential PET-OMat-S 1.0 cooled 4 melts of about 100 atoms (starting temperature 1900 to 2100 K) at 21 to 24 K/ps, with its pressure corrected to DFT's, to 45% of their starting temperature, and then to 300 K in a few ps. VASP, in r²SCAN at one k-point, with collinear spin from a ferromagnetic start, then relaxed each glass's atoms and volume at 0 K. So fast a quench leaves more disorder than a real glass has, and the composition may really crystallise or unmix.", "cell": "Number 2 of 4. One cell's values scatter about the glass's.", "atoms_in_the_cell": {"Co": 10, "Fe": 57, "P": 20, "W": 13}, "structure": {"method": "A learned potential's quench, relaxed in r²SCAN by VASP.", "cubic_cell_side_angstrom": 10.683, "positions_angstrom": {"Co": [[6.44, 9.07, 5.59], [3.57, 3.13, 7.97], [5.09, 1.8, 3.53], [4.56, 10.19, 10.12], [9.01, 4.45, 1.09], [3.33, 9.96, 1.79], [9.6, 7.27, 2.1], [1.37, 6.92, 3.6], [9.51, 9.77, 2.7], [5.18, 10.01, 3.44]], "Fe": [[2.24, 10.62, 10.32], [7.65, 9.64, 1.25], [6.15, 4.42, 6.83], [8.04, 5.81, 7.19], [5.63, 4.17, 4.23], [3.02, 0.53, 3.85], [5.48, 9.84, 7.85], [9.95, 4.1, 7.53], [4.63, 1.78, 9.97], [10.31, 6.01, 10.27], [0.15, 3.3, 5.2], [7.69, 0.04, 6.79], [1.11, 6.45, 8.21], [3.06, 1.7, 1.34], [7.31, 0.35, 9.74], [2.21, 6.43, 10.46], [9.37, 9.6, 8.33], [6.65, 6.32, 5.02], [0.89, 4.03, 0.76], [0.67, 8.53, 9.65], [3.97, 4.76, 6.02], [6.95, 2.21, 5.23], [3.67, 9.43, 5.8], [2.71, 2.38, 5.51], [1.09, 2.59, 3.02], [5.54, 4.0, 9.45], [7.81, 5.46, 2.94], [5.54, 6.16, 2.64], [10.56, 5.09, 3.28], [1.97, 4.65, 4.53], [9.46, 1.31, 4.15], [7.41, 6.97, 1.0], [4.95, 3.38, 1.39], [7.3, 8.14, 8.05], [9.91, 3.13, 9.88], [2.91, 8.69, 8.21], [1.69, 4.45, 6.87], [5.27, 0.49, 5.62], [0.25, 8.82, 4.51], [8.89, 1.58, 8.31], [1.96, 2.16, 9.65], [8.85, 8.07, 10.17], [10.21, 0.01, 6.33], [3.31, 7.44, 2.08], [3.45, 0.65, 7.82], [7.98, 5.48, 9.67], [8.83, 8.15, 6.15], [5.39, 8.52, 1.41], [7.32, 2.66, 10.5], [0.98, 0.16, 2.51], [4.88, 7.91, 9.36], [10.54, 0.6, 9.67], [7.24, 0.35, 3.52], [3.24, 3.98, 10.37], [0.61, 8.5, 7.02], [1.04, 8.57, 1.48], [4.76, 7.93, 4.17]], "P": [[9.05, 2.16, 6.23], [9.56, 3.23, 2.91], [0.82, 6.25, 1.57], [3.82, 5.93, 4.12], [3.15, 8.5, 0.03], [9.9, 9.72, 0.53], [6.65, 8.91, 10.13], [0.72, 1.77, 0.77], [9.61, 7.15, 8.19], [4.84, 2.67, 6.13], [2.56, 8.87, 3.76], [1.23, 4.38, 9.14], [3.32, 2.92, 3.29], [6.77, 4.7, 0.97], [7.8, 3.6, 8.36], [1.24, 10.39, 8.09], [8.73, 9.83, 4.73], [9.07, 6.74, 4.24], [6.03, 6.13, 8.65], [1.0, 1.01, 4.95]], "W": [[2.53, 7.03, 5.95], [6.14, 1.87, 7.98], [9.02, 1.29, 1.29], [7.35, 8.22, 3.33], [0.9, 2.0, 7.43], [8.45, 4.27, 5.03], [2.88, 4.93, 2.08], [4.79, 5.98, 0.24], [5.94, 0.8, 1.31], [5.06, 7.33, 6.78], [10.63, 6.11, 5.85], [3.55, 5.72, 8.31], [7.22, 2.85, 2.61]]}}, "density": {"method": "The volume that VASP's r²SCAN gave after the learned potential's quench.", "known_error": "Against 31 measured amorphous metals it was 3% high on average, and its root-mean-square error in a change was 9%.", "g_per_cm3": 9.24}}